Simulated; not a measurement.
{"series": "the step the O vacancy + H₂ → 2 H on its cations, at the O vacancy of amorphous HfO₂ in a stack of amorphous HfO₂ on amorphous In₂O₃, by its depth at interface 2, amorphous In₂O₃ over amorphous HfO₂", "what_changes": "its depth, and with it the local bonds and strain, which differ from site to site", "about": "These values are gathered from the members' own records, and the series may have further members that aren't given here. A pair of members is compared in the methods that have both. The methods disagree on it if two put it in opposite orders, each by more than any stated margin, and it's otherwise too close to tell if one is within that margin. Signs are counted likewise. A percentage is null where the mean size is within the margin. Agreement between methods doesn't show that they're right.", "quantities": [{"quantity": "the reverse barrier, in eV", "methods_and_checks": ["Plane-wave PAW DFT, with waves that fade out about a cutoff of 510 eV and end at 561, the one k-point (¼, ¼, ¼) and 0.01 eV of Gaussian smearing. A learned potential proposed each route, and r²SCAN and HSE06 each relaxed its ends and its elastic band, unless a member's note says otherwise. The other hybrids are single points on HSE06's path, and the other functionals on r²SCAN's. Each member has its own lowest route, so the partner atoms can differ, as well as what the series changes. A route has a start and an end. Each is this route's own local minimum, with the reactants or the products side by side, and their lowest form can lie well under it. A site alone was relaxed once from the clean stack's structure, with no search for lower forms. Against 10 measured activation energies of H₂'s reaction with dangling bonds and of the H's loss, with zero-point terms, HSE06 was 0.35 eV off on average (16% of their size). That missed our marks, but beat predicting no change between like cases. The others' mean misses were: HISS 0.36 eV (17%), r²SCAN 0.39 eV (18%). At the Si and Ge of a channel, its barriers counted from H₂ in the gas were on average 0.33 eV too low (21%), and its energies to free an H atom 0.48 eV too high (18%). Some of the measured barriers count from H₂ dissolved in the oxide, which could move that first error by 0.1 eV (6%) either way. Those are all in Si, SiGe, SiC or SiO₂, and no other material's, passivant's or step's energy was checked."], "members": [{"member": "at a depth of -0.3 Å (O182, which was bonded to two Hf and two In)", "note": "In r²SCAN the program warned that an end may lie above its minimum, which would make the barrier from it too low. The two paths differ in whether In35–O101 and Hf159–H252 change, so some of the functionals' spread may come from that.", "HSE06": 0.89, "HISS": 1.16, "r²SCAN": 0.77, "r²SCAN+rVV10": 0.76, "RPBE": 0.49}, {"member": "at a depth of 0.7 Å (O192, which was bonded to two Hf and two In)", "note": "In HSE06 and r²SCAN the start's H₂ is stretched, so it is bound to the site and not free. In HSE06 an atom over 5 Å away moves by over 0.4 Å between the ends, so the energies may include a change in the stack itself. In r²SCAN the path passes a well of at least 0.22 eV, so it is more than one step, and only one of its tops was climbed. The two paths differ in whether In2–O79, In2–O216, In14–O77, In16–O184, In33–O182 and Hf154–O234 change, so some of the functionals' spread may come from that.", "HSE06": 1.06, "HISS": 1.32, "r²SCAN": 0.97, "r²SCAN+rVV10": 0.95, "RPBE": 0.8}], "agreement": {"margin": 0.05, "all methods": {"on_each_member's_sign": {"agree": 2, "disagree": 0}, "on_each_pair's_order": {"agree": 1, "disagree": 0}}, "HISS against HSE06": {"on_each_member's_sign": {"agree": 2, "disagree": 0}, "on_each_pair's_order": {"agree": 1, "disagree": 0}, "mean_difference": 0.265, "mean_absolute_difference_as_percent_of_the_mean_size": 27.2, "mean_absolute_difference_in_changes_between_members_as_percent_of_their_mean_size": 5.9}, "r²SCAN against HSE06": {"on_each_member's_sign": {"agree": 2, "disagree": 0}, "on_each_pair's_order": {"agree": 1, "disagree": 0}, "mean_difference": -0.105, "mean_absolute_difference_as_percent_of_the_mean_size": 10.8, "mean_absolute_difference_in_changes_between_members_as_percent_of_their_mean_size": 17.6}, "r²SCAN+rVV10 against HSE06": {"on_each_member's_sign": {"agree": 2, "disagree": 0}, "on_each_pair's_order": {"agree": 1, "disagree": 0}, "mean_difference": -0.12, "mean_absolute_difference_as_percent_of_the_mean_size": 12.3, "mean_absolute_difference_in_changes_between_members_as_percent_of_their_mean_size": 11.8}, "RPBE against HSE06": {"on_each_member's_sign": {"agree": 2, "disagree": 0}, "on_each_pair's_order": {"agree": 1, "disagree": 0}, "mean_difference": -0.33, "mean_absolute_difference_as_percent_of_the_mean_size": 33.8, "mean_absolute_difference_in_changes_between_members_as_percent_of_their_mean_size": 82.4}}}, {"quantity": "the top's height over the separated reactants, with the site neutral, any molecule in the gas and any carrier at the band edge of amorphous In₂O₃, in eV", "methods_and_checks": ["Plane-wave PAW DFT, with waves that fade out about a cutoff of 510 eV and end at 561, the one k-point (¼, ¼, ¼) and 0.01 eV of Gaussian smearing. A learned potential proposed each route, and r²SCAN and HSE06 each relaxed its ends and its elastic band, unless a member's note says otherwise. The other hybrids are single points on HSE06's path, and the other functionals on r²SCAN's. Each member has its own lowest route, so the partner atoms can differ, as well as what the series changes. A route has a start and an end. Each is this route's own local minimum, with the reactants or the products side by side, and their lowest form can lie well under it. A site alone was relaxed once from the clean stack's structure, with no search for lower forms. Against 10 measured activation energies of H₂'s reaction with dangling bonds and of the H's loss, with zero-point terms, HSE06 was 0.35 eV off on average (16% of their size). That missed our marks, but beat predicting no change between like cases. The others' mean misses were: HISS 0.36 eV (17%), r²SCAN 0.39 eV (18%). At the Si and Ge of a channel, its barriers counted from H₂ in the gas were on average 0.33 eV too low (21%), and its energies to free an H atom 0.48 eV too high (18%). Some of the measured barriers count from H₂ dissolved in the oxide, which could move that first error by 0.1 eV (6%) either way. Those are all in Si, SiGe, SiC or SiO₂, and no other material's, passivant's or step's energy was checked."], "members": [{"member": "at a depth of -0.3 Å (O182, which was bonded to two Hf and two In)", "note": "In r²SCAN the program warned that an end may lie above its minimum, which would make the barrier from it too low. The two paths differ in whether In35–O101 and Hf159–H252 change, so some of the functionals' spread may come from that.", "HSE06": 1.16, "HISS": 1.15, "r²SCAN": 0.98, "r²SCAN+rVV10": 0.84, "RPBE": 1.49}, {"member": "at a depth of 0.7 Å (O192, which was bonded to two Hf and two In)", "note": "In HSE06 and r²SCAN the start's H₂ is stretched, so it is bound to the site and not free. In HSE06 an atom over 5 Å away moves by over 0.4 Å between the ends, so the energies may include a change in the stack itself. In r²SCAN the path passes a well of at least 0.22 eV, so it is more than one step, and only one of its tops was climbed. The two paths differ in whether In2–O79, In2–O216, In14–O77, In16–O184, In33–O182 and Hf154–O234 change, so some of the functionals' spread may come from that.", "HSE06": 0.85, "HISS": 0.69}], "agreement": {"margin": 0.05, "all methods": {"on_each_member's_sign": {"agree": 2, "disagree": 0}, "on_each_pair's_order": {"agree": 1, "disagree": 0}}, "HISS against HSE06": {"on_each_member's_sign": {"agree": 2, "disagree": 0}, "on_each_pair's_order": {"agree": 1, "disagree": 0}, "mean_difference": -0.085, "mean_absolute_difference_as_percent_of_the_mean_size": 8.5, "mean_absolute_difference_in_changes_between_members_as_percent_of_their_mean_size": 48.4}}}]}